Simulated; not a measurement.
{"formula": "Bi2O2Se", "space_group": "I4/mmm", "property": "the gap in a hybrid that is tuned to an exact condition in this crystal", "method": {"name": "an optimally tuned hybrid, starting from the crystal as relaxed in r²SCAN", "program": "Our DFT code; Quantum ESPRESSO 7.5 and the patched development version 8.0dev_s227 for the tuning; Wannier90 4.0.3", "run_in": "an optimally tuned hybrid with spin–orbit coupling", "in_general": "It is a PBE-based variant of Wing et al.'s hybrid (arXiv:2012.03278). Exact exchange has a share 1/ε∞ at long range. At short range it is tuned until removing an electron from a valence Wannier function costs its level's depth. Elements beyond Ni bring spin–orbit coupling. On 16 simple solids' measured cells, ours missed measured gaps by 0.13 eV on average, 0.4 at worst, allowing for omitted zero-point motion. Quantum ESPRESSO gives the energies, Wannier90 the function, pydefect the images' term and our DFT code the bands. Our own scripts find the share and the function's level and spread, and take spin–orbit coupling and off-mesh edges from a simpler hybrid.", "caveats": ["With r²SCAN's permittivity in place of a hybrid's, this version's gaps lay 0.1 eV under the published method's on average in 16 solids, and 0.3 eV under at most."]}, "notes": ["The crystal as relaxed in r²SCAN was calculated, with no atom moved, in a hybrid based on PBE whose share of exact exchange changes smoothly with the distance between electrons, from one value to another, and is half-way at 1.3 Å. That distance, set by a range parameter of 0.2 per bohr, is held fixed. Quantum ESPRESSO and Wannier90 tuned the share, and our DFT code gave the bands.", "None of the solids behind this hybrid's stated error has an element beyond Ba, so its error here may be larger."], "structure": {"cell": {"a": 3.893, "c": 12.287}, "sites": [["Bi", "4e", 0, 0, 0.3524], ["O", "4d", 0, 0.5, 0.25], ["Se", "2a", 0, 0, 0]], "relaxed_in": "r²SCAN", "starting_structure": "a calculated one from the Materials Project"}, "values": {"band_gap_by_the_optimally_tuned_hybrid_in_eV": 0.82, "excess_of_the_least_direct_gap_over_the_band_gap_by_the_optimally_tuned_hybrid_in_eV": 0.83, "tuned_share_of_exact_exchange_at_short_range_in_%": 20.5, "spread_of_the_Wannier_function_that_it's_tuned_on_in_Å²": 4.51}, "notes_on_the_results": {"notes": ["At long range the share is 9.1%, the inverse of the electronic permittivity, which by perturbation theory in r²SCAN is 11.0, the mean of the principal values 9.2, 11.9 and 11.9.", "The share at short range was tuned on a Wannier function of the topmost isolated valence bands (9 per formula unit). Of the functions nearest to Se, which make up 83% of the levels near the valence top, it had the highest mean level in a first trial. Its centre is at Se, and its spread is 4.51 Å².", "In exact theory, taking an electron out of the highest filled level costs just that level's depth. A solid's bands are too spread out to show whether a hybrid obeys this, so it is asked of the function. In a cell of 25 atoms, with 0.25 eV added for the hole's periodic images, taking the electron out cost 0.01 eV more than the depth at a share of 20%, and 0.05 eV less than the depth at a share of 24%. A straight line through those gives the tuned share, 20.5%. An error of a tenth in the images' term would move that by 1.6 points.", "Band gap in the tuned hybrid, with spin–orbit coupling: 0.82 eV, indirect, from the zone-boundary point k = (0.5, 0, 0.5) to Γ. The least direct gap is 1.66 eV, at Γ. Without the coupling the band gap is 1.08 eV. Here k is in the reciprocal axes of the conventional cell."]}, "run_times": {"this_calculation": ["Our DFT code, r²SCAN DFPT permittivity and Born charges with their ground state (5 atoms, 147 k-points, 1,728-point k-mesh for the field's response in a reduced basis): 4.0 min on 16 vCPUs (AMD EPYC).", "pydefect, image-charge correction: 2 s on 4 vCPUs (AMD EPYC).", "Our DFT code, PBE-based global hybrid single point (5 atoms, 147 k-points): 18 s on 16 vCPUs (Intel Xeon).", "Our DFT code, PBE-based global hybrid single point with band energies (5 atoms, 147 k-points, bands at 4 k-points): 45 s on 16 vCPUs (Intel Xeon).", "Our DFT code, range-separated hybrid single point (5 atoms, 147 k-points): 23 s on 16 vCPUs (Intel Xeon).", "Our DFT code, PBE-based global hybrid+SOC single point with band energies (5 atoms, 147 k-points, bands at 1 k-point): 2.0 min on 16 vCPUs (Intel Xeon)."]}}